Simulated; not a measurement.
{"formula": "Bi6CoO8(SO4)2", "space_group": "C2", "property": "piezoelectric response", "method": {"name": "r²SCAN+U (U = 2.3 eV on Co), from the Berry phases and stresses of strained cells, the Born charges and the vibrations at Γ, at 0 K, with those charges from Berry phases, and with the electronic permittivity in HSE06, in its magnetic order", "program": "dft", "known_error": "In our tests of r²SCAN on three crystals like wurtzite, d₃₃ was 2 to 20% from the measured one, and a soft crystal's coefficients, or those whose electrons' and atoms' parts largely cancel, can be much further off; none of those tests was on a magnet."}, "notes": ["Perturbation theory here doesn't take r²SCAN with spin, so the electronic permittivity, on which k² and g rest in part, is HSE06's. In our tests HSE06's electronic permittivity was 5% below the measured one in MnO, and 7 to 25% below PBEsol+U's in four oxides.", "The coefficients are the independent ones of one domain, in Voigt's notation, with x along a and y in the plane of a and b. e is for a held strain, and d for a free crystal.", "The values leave out spin–orbit coupling.", "The remaining notes are on the crystal's structure and ground state.", "In our tests on oxides, the gap in r²SCAN with a U missed measured ones by 0.5 eV on average, and was about as often too wide as too narrow.", "With spin–orbit coupling a gap in r²SCAN+U is usually too narrow, so it needn't be nearer the real one than the gap without.", "r²SCAN+U can choose the wrong magnetic order, or give one to a crystal that really has none."], "caution": "The crystal's structure or ground state is in some doubt; see the notes after the results.", "values": {"largest_longitudinal_e_C_per_m2": 1.35, "largest_longitudinal_d_pC_per_N": 15.6, "largest_shear_d_pC_per_N": 20.5, "size_of_hydrostatic_d_pC_per_N": 14.7, "largest_longitudinal_g_mV_m_per_N": 72.9, "largest_thickness_coupling_k2_percent": 9.7, "largest_shear_thickness_coupling_k2_percent": 4.2, "largest_clamped_film_e31f_C_per_m2": 0.38, "largest_harvesting_figure_GPa": 0.8, "e_C_per_m2": {"e14": 0.11, "e16": 0.04, "e21": 0.31, "e22": 1.35, "e23": 0.6, "e25": 0.16, "e34": 0.49, "e36": 0.12}, "d_pC_per_N": {"d14": 4.1, "d16": 2.5, "d21": -3.7, "d22": 15.5, "d23": 2.9, "d25": 6.0, "d34": 18.1, "d36": 8.9}, "elastic_constants_GPa": {"C11": 70.8, "C12": 27.4, "C13": 44.1, "C22": 89.1, "C23": 28.3, "C33": 115, "C44": 28.5, "C55": 35.7, "C66": 19.2, "C15": 3.0, "C25": -2.7, "C35": -1.8, "C46": -2.6}}, "structure": {"cell": {"a": 15.321, "b": 5.597, "c": 11.209, "beta": 131.02}, "sites": [["Bi", "4c", 0.0212, -0.005, 0.6934], ["Bi", "4c", 0.1541, 0.5, 0.6459], ["Bi", "4c", 0.1601, 0.5781, 0.994], ["Co", "2a", 0, 0.0243, 0], ["S", "4c", 0.1496, 0.4605, 0.2886], ["O", "2b", 0, 0.2697, 0.5], ["O", "2b", 0, 0.7502, 0.5], ["O", "4c", 0.0695, 0.4873, 0.3197], ["O", "4c", 0.0911, 0.9277, 0.9465], ["O", "4c", 0.1187, 0.237, 0.1945], ["O", "4c", 0.1325, 0.6675, 0.1912], ["O", "4c", 0.163, 0.7271, 0.813], ["O", "4c", 0.1727, 0.2308, 0.8156], ["O", "4c", 0.2294, 0.9442, 0.5659]], "relaxed_in": "r²SCAN+U (U = 2.3 eV on Co)", "starting_structure": "a calculated one from the Materials Project"}, "ground_state": {"method": "r²SCAN+U", "program": "dft", "energy_above_hull_meV_per_atom": 0, "magnetic_order": "ferromagnetic", "kind_of_order_is_decided_in_this_method": false}, "notes_on_the_results": {"notes": ["The longitudinal e is largest in size along b, at +1.35 C/m². Of that, −0.11 comes from the electrons with the atoms held, and +1.46 from the atoms' shifts.", "A plate's most nearly longitudinal thickness vibration has a coupling k² of up to 9.7%, with the plate's normal along b. Along it, the static permittivity with the cell held is 21.5, and the stiffness against stretching is 89 GPa. A shear thickness vibration's k² is up to 4.2%, with the normal along (x, y, z) = (0.50, 0.00, 0.87). Its motion is along (x, y, z) = (0.00, 1.00, 0.00), with an e of 0.48 C/m² in size and a stiffness at zero field of 23.9 GPa. The static permittivity along that normal is 24.7.", "In a film that its substrate holds in the plane, the transverse coefficient e₃₁,f, which is the charge on its faces for a stretch in the plane, is up to 0.38 C/m² in size, with the film's normal along (x, y, z) = (−0.76, 0.46, 0.47). With that normal, e₃₁,f is +0.38 C/m² for a stretch along (x, y, z) = (0.59, 0.79, 0.18), against +0.19 for one across that. Of the +0.38, +0.10 comes from the electrons with the atoms held, and +0.28 from the atoms' shifts, to which the vibration at 76 cm⁻¹ (54% O, 29% Bi and 13% S, by kinetic energy) gives +0.30. The harvesting figure e₃₁,f²/ε is up to 0.8 GPa, with the normal along (x, y, z) = (0.92, 0.40, 0.00), where e₃₁,f is 0.34 C/m² in size and the film's relative permittivity is 16.4.", "In size, the largest longitudinal d is 15.6 pC/N, along (x, y, z) = (0.11, 0.95, 0.29). The largest voltage coefficient g of a plate with electrodes on its faces, which is d over the free crystal's permittivity, both along its normal, is 72.9 mV m/N, along b. The largest shear coefficient of any cut is 20.5 pC/N in size, with the field along (x, y, z) = (0.34, 0.00, 0.94), and the shear in a plane that contains the field. The hydrostatic coefficient, which is the polarisation that an equal pressure on all sides gives, is 14.7 pC/N in size. For a field along the polar axis, in whichever sense gives the larger result, the least of the three principal strain coefficients is −4.9 pC/N.", "For comparison, the crystal was relaxed again and calculated wholly in PBEsol, with a U of 3.32 eV on Co. Its volume there is 1.1% smaller. That gives a largest longitudinal e of 1.65 C/m² and d of 18.4 pC/N. That relaxation, and any run in PBEsol with phonons or Berry phases, count in this record's times, but not in its values.", "The remaining notes are on the crystal's structure and ground state.", "The magnetic order is undecided, since the lowest states are too close to rank with confidence."]}, "run_times": {"this_property": ["r²SCAN+U finite-difference Γ-point phonons with their ground state (25 atoms, 45 k-points, spin-polarised): 84 min on 16 vCPUs (AMD EPYC).", "r²SCAN+U single point with Berry-phase polarisation, 85 runs (25 atoms, spin-polarised): from 3.1 min (5×5×5 k-mesh) to 14 min (6×6×6 k-mesh) on 16 vCPUs (AMD EPYC), summing to 11 h.", "HSE06 single point (25 atoms, 24 k-points, spin-polarised): 13 min on 16 vCPUs (AMD EPYC).", "HSE06 DFPT permittivity and Born charges with their ground state (25 atoms, 24 k-points, spin-polarised): 49 min on 32 vCPUs (AMD EPYC).", "PBEsol+U single point, 2 runs (25 atoms, 24 k-points, spin-polarised): 35 to 38 s each on 4 vCPUs (AMD EPYC).", "PBEsol+U single point (25 atoms, 120 k-points, spin-polarised): 41 s on 16 vCPUs (AMD EPYC).", "PBEsol+U search for the lowest filling of the orbitals (25 atoms, 12 k-points, spin-polarised, light settings): 65 s on 4 vCPUs (AMD EPYC).", "PBEsol+U relaxation (25 atoms, 24 k-points, spin-polarised, 8 steps): 33 s on 16 vCPUs (AMD EPYC).", "PBEsol+U single point with band energies, 3 runs (25 atoms, 120 k-points, spin-polarised): from 34 s (bands at 10 k-points) to 69 s (bands at 24 k-points) on 16 vCPUs (AMD EPYC), summing to 2.7 min.", "PBEsol+U DFPT Γ-point phonons, permittivity and Born charges with their ground state (25 atoms, 45 k-points, 96-point k-mesh for the field's response in a reduced basis, spin-polarised): 63 min on 16 vCPUs (AMD EPYC).", "PBEsol+U single point with Berry-phase polarisation, 9 runs (25 atoms, 5×5×5 k-mesh, spin-polarised): 2.7 to 4.7 min each on 16 vCPUs (AMD EPYC), summing to 32 min.", "Together these used 260 vCPU-hours."]}}